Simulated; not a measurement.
{"formula": "LiGe2N3", "space_group": "Cmc2_1", "property": "piezoelectric response", "method": {"name": "r²SCAN, from the Berry phases and stresses of strained cells, the Born charges and the vibrations at Γ, at 0 K", "program": "dft", "known_error": "In our tests of r²SCAN on three crystals like wurtzite, d₃₃ was 2 to 20% from the measured one, and a soft crystal's coefficients, or those whose electrons' and atoms' parts largely cancel, can be much further off."}, "notes": ["The coefficients are the independent ones of one domain, in Voigt's notation, with x along a and y in the plane of a and b. e is for a held strain, and d for a free crystal. Both change sign in the inverted crystal.", "The remaining notes are on the crystal's structure and ground state.", "The gap in r²SCAN is typically 20 to 30% too narrow, by our tests."], "structure": {"cell": {"a": 9.542, "b": 5.514, "c": 5.046}, "sites": [["Li", "4a", 0, 0.158, 0], ["Ge", "8b", 0.1635, 0.3332, 0.4952], ["N", "4a", 0, 0.2016, 0.5971], ["N", "8b", 0.1874, 0.3518, 0.1269]], "relaxed_in": "r²SCAN", "starting_structure": "a calculated one from the Materials Project"}, "values": {"largest_longitudinal_e_C_per_m2": 0.68, "largest_longitudinal_d_pC_per_N": 2.6, "largest_shear_d_pC_per_N": 3.9, "size_of_hydrostatic_d_pC_per_N": 0.2, "largest_longitudinal_g_mV_m_per_N": 29.4, "largest_thickness_coupling_k2_percent": 1.7, "largest_shear_thickness_coupling_k2_percent": 1.8, "largest_clamped_film_e31f_C_per_m2": 0.52, "largest_harvesting_figure_GPa": 3.3, "e_C_per_m2": {"e15": 0.3, "e24": 0.12, "e31": 0.28, "e32": 0.2, "e33": -0.68}, "d_pC_per_N": {"d15": 3.8, "d24": 1.1, "d31": 1.4, "d32": 1.0, "d33": -2.6}, "elastic_constants_GPa": {"C11": 271, "C12": 74.5, "C13": 66.6, "C22": 248, "C23": 54.7, "C33": 318, "C44": 102, "C55": 80.4, "C66": 82.1}}, "ground_state": {"method": "r²SCAN", "program": "dft", "energy_above_hull_meV_per_atom": 0, "magnetic_order": "none"}, "notes_on_the_results": {"notes": ["The longitudinal e is largest in size along c, at −0.68 C/m². Of that, +0.67 comes from the electrons with the atoms held, and −1.35 from the atoms' shifts, to which the vibration at 665 cm⁻¹ (88% N and 12% Ge, by kinetic energy) gives −0.93.", "A plate's most nearly longitudinal thickness vibration has a coupling k² of up to 1.7%, with the plate's normal along c. Along it, the static permittivity with the cell held is 9.7, and the stiffness against stretching is 318 GPa. A shear thickness vibration's k² is up to 1.8%, with the normal along (x, y, z) = (0.55, 0.00, 0.84). Its motion is along (x, y, z) = (0.91, 0.00, −0.43), with an e of 0.40 C/m² in size and a stiffness at zero field of 105 GPa. The static permittivity along that normal is 9.5.", "In a film that its substrate holds in the plane, the transverse coefficient e₃₁,f, which is the charge on its faces for a stretch in the plane, is up to 0.52 C/m² in size, with the film's normal along (x, y, z) = (0.89, 0.00, 0.46). With that normal, e₃₁,f is −0.52 C/m² for a stretch along (x, y, z) = (−0.46, 0.00, 0.89), against +0.02 for one across that. Of the −0.52, +0.56 comes from the electrons with the atoms held, and −1.08 from the atoms' shifts. The harvesting figure e₃₁,f²/ε is up to 3.3 GPa, with the normal along (x, y, z) = (0.89, 0.00, 0.45), where the film's relative permittivity is 9.2.", "In size, the largest longitudinal d is 2.6 pC/N, along c. The largest voltage coefficient g of a plate with electrodes on its faces, which is d over the free crystal's permittivity, both along its normal, is 29.4 mV m/N, along c. The largest shear coefficient of any cut is 3.9 pC/N in size, with the field along (x, y, z) = (0.50, 0.00, 0.86), and the shear in a plane that contains the field. The hydrostatic coefficient, which is the polarisation that an equal pressure on all sides gives, is 0.2 pC/N in size. For a field along the polar axis, in whichever sense gives the larger result, the least of the three principal strain coefficients is −1.4 pC/N."]}, "run_times": {"this_property": ["r²SCAN DFPT Γ-point phonons, permittivity and Born charges with their ground state (12 atoms, 72 k-points, further k-points of its own for the field's response): 22 s on 16 vCPUs (AMD EPYC).", "r²SCAN single point with Berry-phase polarisation, 7 runs (12 atoms, 5×5×5 k-mesh): 9 to 15 s each on 4 vCPUs (AMD EPYC), summing to 87 s.", "Together these used 12 vCPU-minutes."]}}